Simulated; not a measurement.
{"formula": "Na2RhO3", "space_group": "C2/m", "property": "Bader charges", "method": {"name": "r²SCAN, with Bader's analysis of the density", "program": "our DFT code", "known_error": "In our tests on over 100 crystals, our DFT code's and VASP's mean charges of an element differed by 0.01 e in the median, and by about 0.3 e at most, in perchlorates, where our DFT code's match a calculation with all the electrons."}, "notes": ["A Bader charge is not an oxidation state: in a salt it's usually smaller, and in an alloy it also counts how the atoms share the space.", "Our own script averages the atoms' charges, and gives any maximum of the density on a bond between two like atoms of a non-metal or metalloid to those atoms.", "Electrons between the atoms, as in an electride, count as an atom's unless the density has a maximum there.", "The remaining notes are on the crystal's structure and ground state.", "Without a U, r²SCAN can turn an insulating oxide or halide with moments into a metal.", "r²SCAN can give a metal moments that are too large, or that the real one lacks, and can choose the wrong order."], "caution": "The crystal's structure or ground state is in some doubt; see the notes after the results.", "structure": {"cell": {"a": 5.39, "b": 9.329, "c": 5.586, "beta": 109.2}, "sites": [["Na", "2a", 0, 0, 0], ["Na", "2d", 0, 0.5, 0.5], ["Na", "4g", 0, 0.3411, 0], ["Rh", "4h", 0, 0.167, 0.5], ["O", "4i", 0.2012, 0, 0.708], ["O", "8j", 0.2442, 0.1857, 0.2937]], "relaxed_in": "r²SCAN", "starting_structure": "a calculated one, made by putting other elements into a structure from the Materials Project or the Crystallography Open Database and relaxing it with the learned potential PET-OMat"}, "values": {"mean_charges_e": {"Na": 0.86, "Rh": 1.54, "O": -1.09}, "mean_basin_volumes_Å3": {"Na": 7.6, "Rh": 11.4, "O": 13.2}}, "ground_state": {"method": "r²SCAN", "program": "our DFT code", "energy_above_hull_meV_per_atom": 0, "magnetic_order": "ferromagnetic", "kind_of_order_is_decided_in_this_method": false}, "notes_on_the_results": {"notes": ["The remaining notes are on the crystal's structure and ground state.", "The magnetic order is undecided, since the lowest states are too close to rank with confidence.", "The ground state leaves out spin–orbit coupling, which is strong on Rh, and can change or remove the moments, and with them the order and any gap."]}, "run_times": {"this_property": ["Our DFT code, r²SCAN single point with Bader charges (12 atoms, 810 k-points, spin-polarised): 40 s on 16 vCPUs (Intel Xeon)."]}}